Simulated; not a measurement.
{"formula": "Bi2RhS4Cl", "space_group": "C2/m", "property": "band gap", "method": {"name": "HSE06, without phonons or spin–orbit coupling, but for the values that name the coupling", "program": "dft", "known_error": "In our tests on 13 compounds of Ru, Rh or Os without moments, to which it gave under 2.3 eV, HSE06's gap was always wider than the measured one, by 0.35 eV on average."}, "notes": ["The change that spin–orbit coupling makes to the gap is from HSE06 made self-consistent with it.", "Coordinates of k are in the reciprocal axes of the conventional cell."], "structure": {"cell": {"a": 11.583, "b": 3.766, "c": 8.978, "beta": 115.24}, "sites": [["Bi", "4i", 0.1945, 0, 0.7407], ["Rh", "2a", 0, 0, 0], ["S", "4i", 0.1542, 0, 0.2841], ["S", "4i", 0.3871, 0, 0.0436], ["Cl", "2d", 0, 0.5, 0.5]], "relaxed_in": "r²SCAN+rVV10", "starting_structure": "a calculated one, made by putting other elements into a structure from the Materials Project or the Crystallography Open Database and relaxing it with the learned potential PET-OMat"}, "values": {"band_gap_eV": 1.35, "gap_type": "indirect", "valence_top_at": "zone-boundary point k = (1, 0, −0.5)", "conduction_bottom_at": "Γ", "least_direct_gap_eV": 1.58, "least_direct_gap_at": "Γ", "band_gap_with_spin_orbit_eV": 1.25, "least_direct_gap_with_spin_orbit_eV": 1.47}, "ground_state": {"method": "r²SCAN+rVV10", "program": "dft", "energy_above_hull_meV_per_atom": 36, "band_gap_eV": 0.65, "band_gap_with_spin_orbit_eV": 0.59, "magnetic_order": "none"}, "run_times": {"this_property": ["HSE06 single point with band energies (8 atoms, 108 k-points, bands at 9 k-points): 21 s on 16 vCPUs (Intel Xeon).", "HSE06 single point (8 atoms, 24 k-points): 14 s on 16 vCPUs (AMD EPYC).", "HSE06+SOC single point (8 atoms, 24 k-points): 59 s on 16 vCPUs (Intel Xeon).", "Together these used 25 vCPU-minutes."]}}